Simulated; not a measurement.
{"formula": "KMo2O2Cl6", "space_group": "C2/m", "property": "altermagnetism and spin splitting", "method": {"name": "r²SCAN+U+rVV10 (U = 2.7 eV on Mo)", "program": "dft", "known_error": "Its classing of a given order agreed with a second analysis for all 137 antiferromagnets in our tests, so it is as sure as the calculated order and structure."}, "notes": ["These values belong to the calculated collinear order, which may well not be the real one, and another order would have others.", "The remaining notes are on the crystal's structure and ground state.", "r²SCAN+U+rVV10 can choose the wrong magnetic order, or give one to a crystal that really has none."], "caution": "The crystal's structure or ground state is in some doubt; see the notes after the results.", "structure": {"cell": {"a": 12.244, "b": 3.767, "c": 10.892, "beta": 107.68}, "sites": [["K", "2a", 0, 0, 0], ["Mo", "4i", 0.4966, 0, 0.3293], ["O", "4i", 0.0037, 0, 0.6666], ["Cl", "4i", 0.357, 0, 0.4546], ["Cl", "4i", 0.3515, 0, 0.1272], ["Cl", "4i", 0.3592, 0, 0.7741]], "relaxed_in": "r²SCAN+U+rVV10 (U = 2.7 eV on Mo)", "starting_structure": "a calculated one from the Open Quantum Materials Database"}, "values": {"is_altermagnet": false, "largest_spin_moment_within_a_sphere_μB": 0.85}, "ground_state": {"method": "r²SCAN+U+rVV10", "program": "dft", "energy_above_hull_meV_per_atom": 23, "magnetic_order": "antiferromagnetic", "kind_of_order_is_decided_in_this_method": false}, "notes_on_the_results": {"notes": ["In the calculated order, spins are parallel out to 6.47 Å, and opposed in all of the Mo–Mo pairs at 7.20 Å and in none at 7.53 Å. The real crystal's pattern can be another.", "It isn't an altermagnet, since a translation takes one spin's atoms to the other's, which makes the two spins' bands the same at every k-point. None of the orders that were searched is one.", "The remaining notes are on the crystal's structure and ground state.", "The magnetic order is undecided, since the lowest states are too close to rank with confidence.", "The ground state's Fermi level lies about 0.6 eV above a gap of about 0.4 eV, with 2 electrons between them for every 22 atoms.", "A U works against bonds between atoms of Mo or W, and favours moments in their place. In this crystal, atoms of Mo or W have moments, and their polyhedra share edges or faces. Not all such neighbours really bond. But if these do, their moments, their couplings and the gap may be false, and a form with shorter bonds may be more stable. An oxide may also seem much more stable than it is: of 36 with such moments, the U lowered the energy above the hull in 28, and by over 100 meV per atom in 11.", "The crystal comes out as a metal with its U, which suits insulators: a U favours moments, and an order of charges or orbitals that would open a gap can be missed."]}}